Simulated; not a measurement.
{"formula": "SmCo3B2", "space_group": "P6/mmm", "property": "magnetic ground state among collinear orders", "method": {"name": "r²SCAN", "program": "our DFT code", "known_error": "On metals of V to Ni other than oxides and halides in our tests, it told rightly whether a magnet has a net moment or is an antiferromagnet in 82 of 96, made strong magnets' net moments 14% too large on average, and gave moments to 13 of 22 that have no magnetic order. Its competing phases and elements may have used one too. Put on one zero, their energies agreed within 0.13 meV per atom in nine of ten, but about one magnetic run in fifty ended in another state."}, "notes": ["The moments are spins alone, and a site's is that within a sphere whose radius is about 0.4 of its atom's shortest bond.", "Sm is calculated as trivalent, with its 4f electrons held in the core, so their moment and levels are left out. Its PAW file is pslibrary's, regenerated with an added f projector that was set by agreement with VASP.", "r²SCAN puts the magnetic metals Cr, Fe and Co too low in energy beside many of their compounds, so one that has been made can seem unstable, most of all where that element is among its competing phases.", "r²SCAN can give a metal moments that are too large, or that the real one lacks, and can choose the wrong order."], "caution": "Some of these results are doubtful; see the notes after them.", "structure": {"cell": {"a": 5.088, "c": 2.943}, "sites": [["Sm", "1a", 0, 0, 0], ["Co", "3g", 0.5, 0, 0.5], ["B", "2c", "1/3", "2/3", 0]], "relaxed_in": "r²SCAN", "starting_structure": "a measured one from the Crystallography Open Database"}, "values": {"magnetic_order_without_4f_moments": "antiferromagnetic", "kind_of_order_is_decided_in_this_method": true, "net_moment_without_4f_moments_μB_per_formula_unit": 0.0, "site_moments_without_4f_moments_μB": {"Co": [0.66, -0.66, 0.61, -0.61]}, "list_of_orders": [{"order": "the ground state's order (spins opposed in 2/3 of the Co–Co pairs at 2.54 Å and 1/3 at 4.40 Å)", "energy_meV_per_magnetic_atom": -19.7}, {"order": "spins opposed in 2/3 of the Co–Co pairs at 2.54 Å and 2/3 at 4.40 Å", "energy_meV_per_magnetic_atom": -12.5}, {"order": "parallel spins (0.4 μB on Co)", "energy_meV_per_magnetic_atom": 0}, {"order": "no moments", "energy_meV_per_magnetic_atom": 27}]}, "ground_state": {"method": "r²SCAN", "program": "our DFT code", "energy_above_hull_meV_per_atom": 55}, "notes_on_the_results": {"notes": ["By their coarse meshes of k-points, the list's energies can be several meV off.", "Spins are opposed in 2/3 of the Co–Co pairs at 2.54 Å and in none at 2.94 Å. The spins form (110) layers 1.3 Å apart, two up and two down.", "This is the lowest state found from seven collinear starts. The list's distances and energies, per Co, are from rougher runs with fewer k-points, on the structure relaxed from parallel spins. With the two compared states relaxed and with the full k-points, this state lies 19.9 meV per Co below parallel spins."]}}